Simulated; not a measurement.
{"fragment": "SiH3SiH2SiH2", "formula": "Si3H7", "covered_by": "(EtCp)*, 3 in the cell, or 1.9 a nm²", "abbreviations": {"EtCp": "ethylcyclopentadienyl, C7H9"}, "face": "NiSi(111)", "about": "Part of a network of reactions for the thermal atomic layer deposition of NiSi on itself. The slab was cut from the crystal at rev-vdW-DF2's lattice (a = 5.156, b = 3.364, c = 5.600 Å), and is 8.2 Å thick, with its lowest 57% of atoms held and Ni and Si outermost. In rev-vdW-DF2 it had the lowest surface energy, by only 1 to 3%, of 39 endings of 9 low-index faces that aren't polar, each in its smallest cell, at chemical potentials midway between those of the film's equilibria with its two neighbouring solids. In rev-vdW-DF2's tests of this slab with Cl, CO and an adatom, a finer k-mesh than the energies' moved an energy of adsorption by up to 0.01 eV (0.8%), a wider cell (where the site was the same) by 0.009 eV (0.7%), and more held layers by 0.03 eV (2.3%), where the percentages are of those energies' mean size.", "method": "Plane-wave PAW DFT in our DFT code. rev-vdW-DF2 made the structures and vibrations, from starts that learned potentials proposed, and r²SCAN+rVV10, optB88-vdW and RPBE are single points on those structures. optB88-vdW is close kin to rev-vdW-DF2, so their agreement shows little. RPBE has no dispersion, so it binds large fragments too weakly, to the slab and to each other. A star marks what is adsorbed. Energies are electronic, with no zero-point energy unless they say so. PET-MAD ran with D3 dispersion. The slab is Ni56Si64, with its lowest 68 atoms held, in a cell of 1.54 nm² by 27.5 Å, with a dipole correction. Its k-mesh is 2×2 shifted for structures and 3×3 shifted for energies, which are extrapolated from a Gaussian smearing of 0.2 eV. Each energy had a search for lower electronic states. rev-vdW-DF2's also tested for a magnet, and the other methods have spin only where it found one. In a bond or a structure the slab's atoms are marked (s) and the layer's (l), and z is from the slab's highest atom under the layer alone. Atoms count as bonded within 1.22 times the sum of their covalent radii plus 0.1 Å, and hollows of different stacking aren't told apart. Wavenumbers are with the slab held still, so by the reduced mass the stretch of a bond to one of its atoms is too low, by up to about half where that atom is much the lighter. The layer is held still too, so the stretch of a heavy atom's bond to one of its light atoms can be several times too low. The layer's copies are spectators, and whatever the equation names is added to them. Every structure has that same count, which stay whole on the slab but are arranged anew, and its energy is taken against the layer alone, as its own search arranged it, which needn't be the lowest way. What is added can squeeze the spectators into the rest of a small cell, which can cost more than on a wide face at this coverage. Only a metal atom that is added, bare or in a complex, may bond to spectators, and not if one of its ligands is their like. Any other bond to one counts as another species, and so as another step. Whether such a layer would form, or last at a process's temperature, isn't tested here.", "the_layer_alone_in_rev-vdW-DF2": {"copies_by_their_bonds": {"C to 1 Si (×3)": 3}}, "known_errors": ["Against 9 binding energies of H, O and small molecules on Ru, Rh and Ir, derived from measurements, the mean absolute error was 0.33 eV (29% of the mean size) in rev-vdW-DF2, 0.49 (43%) in r²SCAN+rVV10, 0.33 (29%) in optB88-vdW and 0.29 (25%) in RPBE. In rev-vdW-DF2, all of them were too strong. RPBE's error is mostly that of NH₃ and two alkanes, which it binds too weakly or not at all. In rev-vdW-DF2, 7 differences between them of over 0.2 eV (0.61 on average) were 25% off, and 100% had the right sign. So rev-vdW-DF2 missed our pass mark (0.2 eV and 25%, with differences under 50% off and 85% right in sign). Trends between faces are barely tested. No measured case had a halogen, a precursor or a large ligand, or was on Mo or a compound.", "That check is of clean faces. Among spectators only two values were checked, water's binding among O on Ru and CO's barrier to burning among O on Rh (with 0.44 of a layer, against the measured 0.5), and the mean absolute error was 0.18 eV (20% of the mean size) in rev-vdW-DF2, 0.33 (37%) in r²SCAN+rVV10, 0.18 (21%) in optB88-vdW and 0.27 (30%) in RPBE. These are too few for a pass.", "A lower arrangement may exist. A fragment that is no step's reactant has seldom had such a start.", "Of 161 random states and tops on covered faces, a search twice as long from another seed found one lower by over 0.1 eV for 29 (18%), by 1.12 eV at most, and only a higher one for 25. It found one for 1 of the 2 that had none.", "In 14 random cases with no spin in the narrower cells, VASP's r²SCAN+rVV10 gave the saddles' heights over their two ends within 0.008 eV of this program's on average (1.0% of their mean size), and 0.04 eV at worst."], "search": "The learned potential PET-MAD relaxed 64 starts, and then 32 changes to the lowest. Some were set aside, as it bonded to a spectator (6 starts); it broke up (5 starts). Another learned potential relaxed the lowest again. DFT relaxed 4 of the proposed structures.", "reaction": "3 SiH4(g) → SiH3SiH2SiH2* + 2.5 H2(g)", "its_energy_eV": {"covered": {"rev-vdW-DF2": -1.06, "r²SCAN+rVV10": -1.1, "optB88-vdW": -1.18, "RPBE": 0.09, "range": "1.27 eV, 148% of their mean size (0.12 eV without RPBE)", "signs": "differ, but only by RPBE's"}, "clean": {"rev-vdW-DF2": -1.06, "r²SCAN+rVV10": -1.17, "optB88-vdW": -1.0, "RPBE": -0.12}}, "rise_from_the_clean_face_eV": {"rev-vdW-DF2": 0.0, "r²SCAN+rVV10": 0.07, "optB88-vdW": -0.18, "RPBE": 0.2, "range": "0.38 eV, 338% of their mean size (0.25 eV without RPBE)", "signs": "differ"}, "in_rev-vdW-DF2": {"bonded": "Si to 1 Si", "bonded_on_the_clean_face": "Si to 1 Ni and 1 Si; H to 1 Ni", "bonds_to_the_slab_Å": {"Si1–Si(s)": [2.36]}, "own_bonds_Å": {"Si1–H2": 1.5, "Si1–H3": 1.5, "Si1–Si4": 2.35, "Si4–H5": 1.5, "Si4–H6": 1.5, "Si4–Si7": 2.34, "Si7–H8": 1.49, "Si7–H9": 1.5, "Si7–H10": 1.5}, "bader_charge_e": -0.1, "bader_charges_e": {"Si1": 1.25, "Si4": 1.26, "Si7": 1.89}, "work_function_eV": {"the_layer_alone": 3.83, "with_it": 4.04}, "wavenumbers_cm-1": "55 68 77 89 96 138 178 246 327 366 397 457 477 501 610 639 669 713 842 873 888 903 908 2078 2096 2100 2122 2138 2142 2149", "to_the_nearest_spectators_Å": ["H6–H(l) 2.14", "H8–H(l) 2.17", "Si7–H(l) 2.94"], "structure_Å": "Si1 0.00 0.00 2.39; H2 0.04 1.41 2.91; H3 1.29 -0.65 2.82; Si4 -1.66 -1.11 3.62; H5 -1.22 -1.11 5.06; H6 -1.79 -2.54 3.20; Si7 -3.73 -0.02 3.55; H8 -4.50 -0.36 2.32; H9 -4.56 -0.37 4.74; H10 -3.51 1.46 3.56; Si(s) 0.01 -0.12 0.03; H(l) -1.27 -4.42 2.32; H(l) -5.96 -1.96 2.27; H(l) -6.10 1.47 2.67"}, "notes": ["Some of the clean face's values are from a cell of another width."], "run_times": ["a search for a fragment's layers with the learned potential PET-MAD (200 atoms): 2,948 s on 16 vCPUs (AMD EPYC).", "anneals by molecular dynamics, and relaxations with a learned potential, and not DFT (168 atoms): 89 s on one shared H100.", "relaxations with a learned potential, and not DFT, 2 runs (168 to 178 atoms): 2 to 3 s each on one shared H100.", "rev-vdW-DF2 relaxation of a slab in our DFT code, 8 runs (168 to 178 atoms): 208 to 954 s each on 16 vCPUs (AMD EPYC, Intel Xeon).", "rev-vdW-DF2 single point on a slab in our DFT code, with a search for lower electronic states, 4 runs (168 to 178 atoms): 46 to 1,855 s each on 16 vCPUs (AMD EPYC, Intel Xeon).", "a search for a fragment's poses with the learned potential PET-MAD (130 atoms): 1,501 s on 16 vCPUs (Intel Xeon).", "a search for a fragment's poses among spectators with the learned potential PET-MAD (178 atoms): 1,140 s on 16 vCPUs (Intel Xeon).", "r²SCAN+rVV10 single point on a slab in our DFT code, with a search for lower electronic states, 2 runs (168 to 178 atoms): 372 to 475 s each on 16 vCPUs (AMD EPYC).", "optB88-vdW single point on a slab in our DFT code, with a search for lower electronic states, 2 runs (168 to 178 atoms): 131 to 210 s each on 16 vCPUs (AMD EPYC, Intel Xeon).", "RPBE single point on a slab in our DFT code, with a search for lower electronic states, 2 runs (168 to 178 atoms): 91 to 120 s each on 16 vCPUs (AMD EPYC).", "rev-vdW-DF2 force constants of an adsorbate by finite differences in our DFT code, 2 runs (178 atoms): 711 to 938 s each on 16 vCPUs (AMD EPYC, Intel Xeon)."]}